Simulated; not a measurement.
{"formula": "Cu2Au2In", "space_group": "C2/m", "property": "relaxed structure and formation energy", "method": {"name": "r²SCAN", "program": "dft", "known_error": "On alloys and other crystals with few anions or none in our tests, it missed measured formation enthalpies by 0.05 eV per atom and volumes by 1.5% on average. Its competing phases and elements may have used any of our builds. Put on one zero, their energies agreed within 0.13 meV per atom in nine of ten, but about one magnetic run in fifty ended in another state."}, "notes": ["The values with spin–orbit coupling rest on a further run, with no atom moved. All the others leave it out.", "The hull is built from a list of measured and predicted phases of these elements, in the same method. Most of those were relaxed by a learned potential and then loosely by DFT, which in a few left the potential's cell as it was.", "In our tests the cohesive energies of 22 transition metals missed by 0.4 eV per atom on average, and a compound carries its elements' errors in proportion.", "The states at the Fermi level are averaged over about 0.1 eV.", "The formation energy is relative to fcc Cu, fcc Au and tetragonal In.", "Our list of phases has no other structure of this formula, so none was compared."], "structure": {"cell": {"a": 9.003, "b": 3.996, "c": 6.239, "beta": 134.88}, "sites": [["Cu", "4i", 0.4012, 0, 0.2123], ["Au", "4i", 0.2018, 0, 0.6188], ["In", "2a", 0, 0, 0]], "relaxed_in": "r²SCAN", "before_relaxation": {"source": "a calculated one from the Alexandria database", "space_group": "C2/m", "cell": {"a": 8.27, "b": 4.291, "c": 5.724, "beta": 125.81}, "sites": [["Cu", "4i", 0.415, 0, 0.2273], ["Au", "4i", 0.2116, 0, 0.6411], ["In", "2a", 0, 0, 0]]}}, "values": {"formation_energy_eV_per_atom": -0.074, "energy_above_hull_meV_per_atom": 65, "cohesive_energy_eV_per_atom": 3.48, "band_gap_eV": 0.0, "states_at_fermi_level_per_eV_per_atom": 0.29, "unenhanced_sommerfeld_coefficient_mJ_per_K2_per_mol_of_atoms": 0.68, "density_g_per_cm3": 13.28, "volume_Å3_per_atom": 15.9, "magnetic_order": "none", "formation_energy_with_spin_orbit_eV_per_atom": -0.083, "band_gap_with_spin_orbit_eV": 0.0, "states_at_fermi_level_with_spin_orbit_per_eV_per_atom": 0.3, "dimensions_of_bonding": 3, "is_polar": false, "nearest_neighbours_Å": {"Cu–Cu": 2.65, "Cu–Au": 2.71, "Au–In": 2.8}, "neighbours": {"Cu": "3 Cu (1 at 2.65 and 2 at 2.87 Å), 6 Au at 2.71 to 2.93 Å and 3 In (1 at 2.84 and 2 at 2.86 Å) [cuboctahedron]", "Au": "6 Cu at 2.71 to 2.93 Å, 3 Au (1 at 2.79 and 2 at 2.96 Å) and 3 In (2 at 2.80 and 1 at 2.88 Å) [cuboctahedron]", "In": "6 Au (4 at 2.80 and 2 at 2.88 Å) and 6 Cu (2 at 2.84 and 4 at 2.86 Å) [cuboctahedron]"}, "shortest_distances_of_other_pairs_Å": {"In–In": 4.0}, "lowest_mixture_of_other_formulas": [{"formula": "Cu3Au", "space_group": "Pm-3m", "share_of_atoms": 0.4, "formation_energy_eV_per_atom": -0.041, "structure_is_from": "the Materials Project"}, {"formula": "AuIn", "space_group": "Cmcm", "share_of_atoms": 0.4, "formation_energy_eV_per_atom": -0.28, "structure_is_from": "our own calculations"}, {"formula": "CuAu", "space_group": "P4/mmm", "share_of_atoms": 0.2, "formation_energy_eV_per_atom": -0.055, "structure_is_from": "the Materials Project"}], "energy_above_that_mixture_meV_per_atom": 65}, "notes_on_the_results": {"notes": ["DFT reaches this structure both by itself and after a learned potential has taken the relaxation's first steps. No distortion of lower symmetry was looked for, except any that an order of spins or orbitals brings, so the crystal may be unstable against one.", "No lower state came from starting with parallel spins."]}, "run_times": {"relaxation_and_ground_state": ["The learned potential PET-MAD, first guess at the structure, which DFT may not use (5 atoms): 13 s on 4 vCPUs (Intel Xeon).", "r²SCAN single point, 6 runs (5 atoms): from 10 s (120 k-points, spin-polarised) to 23 s (1,215 k-points) on 4 vCPUs (AMD EPYC), summing to 82 s.", "r²SCAN relaxation, 2 runs (5 atoms, 500 k-points): 18 s (11 steps) and 19 s (10 steps) on 16 vCPUs (AMD EPYC).", "r²SCAN relaxation, 2 runs (5 atoms): 10 s (200 k-points, 4 steps) and 20 s (192 k-points, 11 steps) on 4 vCPUs (AMD EPYC).", "r²SCAN single point with band energies (5 atoms, 600 k-points, bands at 710 k-points): 11 s on 16 vCPUs (AMD EPYC).", "r²SCAN single point with density of states (5 atoms, 288 k-points, 2,304-point k-mesh for the density of states): 10 s on 16 vCPUs (AMD EPYC).", "r²SCAN+SOC single point with density of states (5 atoms, 288 k-points, 2,304-point k-mesh for the density of states): 24 s on 16 vCPUs (AMD EPYC).", "Together these used 30 vCPU-minutes."]}}